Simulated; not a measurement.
{"formula": "KCeSiS4", "space_group": "P2_1", "property": "electric field gradients and quadrupole couplings", "method": {"name": "r²SCAN+rVV10", "program": "dft", "known_error": "In our tests on 74 crystals, none a known magnet or with a U, 83 quadrupole couplings lay typically 10% from the measured ones, but small ones can be far off, and in four salts with nearly degenerate d orbitals Fe's Mössbauer splittings were mostly 1.6 to 3 times too large."}, "notes": ["The gradients are for atoms at rest. Vzz is the tensor's principal value of largest size. A coupling is the size of eQVzz/h, for the isotope's tabulated quadrupole moment Q (Stone, IAEA, INDC(NDS)-0833, 2021). A site's number counts its element's sites in the structure's order.", "Spin–orbit coupling is left out, which can move the gradients at and beside Ce. In our tests it moved some heavy elements' by next to nothing, and Bi's in Bi₂Se₃ by over half.", "The gradients are those of the magnetic state, whose order, uneven filling of the orbitals or slight distortion can give a site a gradient or an asymmetry that the structure's symmetry forbids. Where it makes a site's atoms differ, the largest is given. An NQR line leaves out the hyperfine field of that order, which would split it.", "The remaining notes are on the crystal's structure and ground state.", "r²SCAN leaves the 4f electron of trivalent Ce at the Fermi level, which can make an insulator a metal. A partly filled 4f shell has several states in r²SCAN, and a calculation can end in one that is up to 0.1 eV per atom above the lowest.", "r²SCAN+rVV10 can choose the wrong magnetic order, or give one to a crystal that really has none."], "caution": "Some of these results are doubtful; see the notes after them.", "values": {"sites": {"K": {"Vzz_1e21_V_per_m2": 0.84, "asymmetry": 0.42, "Vzz_axis": "at 58° to its shortest bond (to S)", "isotope": "39K", "quadrupole_coupling_size_MHz": 1.22, "highest_NQR_line_MHz": 0.63}, "Ce": {"Vzz_1e21_V_per_m2": null}, "Si": {"Vzz_1e21_V_per_m2": -1.1, "asymmetry": 0.49}, "S1": {"Vzz_1e21_V_per_m2": 10.2, "asymmetry": 0.14, "isotope": "33S", "quadrupole_coupling_size_MHz": 17.2, "highest_NQR_line_MHz": 8.61}, "S2": {"Vzz_1e21_V_per_m2": 8.52, "asymmetry": 0.19, "isotope": "33S", "quadrupole_coupling_size_MHz": 14.3, "highest_NQR_line_MHz": 7.2}, "S3": {"Vzz_1e21_V_per_m2": 8.55, "asymmetry": 0.04, "isotope": "33S", "quadrupole_coupling_size_MHz": 14.4, "highest_NQR_line_MHz": 7.18}, "S4": {"Vzz_1e21_V_per_m2": 8.45, "asymmetry": 0.12, "isotope": "33S", "quadrupole_coupling_size_MHz": 14.2, "highest_NQR_line_MHz": 7.11}}}, "structure": {"cell": {"a": 6.536, "b": 6.608, "c": 8.562, "beta": 107.62}, "sites": [["K", "2a", 0.2253, 0, 0.4328], ["Ce", "2a", 0.2663, 0.0172, 0.9456], ["Si", "2a", 0.2876, 0.4887, 0.1874], ["S", "2a", 0.0935, 0.4893, 0.3429], ["S", "2a", 0.1003, 0.4556, 0.9366], ["S", "2a", 0.4829, 0.7516, 0.2205], ["S", "2a", 0.4852, 0.7495, 0.7659]], "relaxed_in": "r²SCAN+rVV10", "starting_structure": "a calculated one from the Materials Project"}, "ground_state": {"method": "r²SCAN+rVV10", "program": "dft", "energy_above_hull_meV_per_atom": 0, "magnetic_order": "ferromagnetic", "kind_of_order_is_decided_in_this_method": false}, "notes_on_the_results": {"notes": ["In 10²¹ V/m², Vzz comes out as +6.92 (asymmetry 0.82) at Ce. That isn't given as a value, since the f shell may be partly filled, and this calculation can't be relied on for which of its orbitals are filled.", "Where the asymmetry is near 1, Vzz's sign and axis say little.", "The remaining notes are on the crystal's structure and ground state.", "The magnetic order is undecided, since the lowest states are too close to rank with confidence.", "The gap depends on the order: in r²SCAN+rVV10 and on the same k-points, another state, with opposed spins and no net moment, has a gap that is 0.06 eV wider.", "Beside the open 4f shell of trivalent Ce, the gap in r²SCAN+rVV10 usually opens at the 4f levels, and one of this size was typically a third of HSE06's in our tests."]}, "run_times": {"this_property": ["r²SCAN+rVV10 single point with electric field gradients (14 atoms, 126 k-points, spin-polarised): 5.3 min on 16 vCPUs (AMD EPYC)."]}}